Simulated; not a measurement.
{"formula": "Ni3Pb2Se2", "space_group": "R-3m", "property": "plasma frequency and Fermi velocity", "method": {"name": "r²SCAN", "program": "The DFT code and BoltzTraP2 26.3.1", "known_error": "In our tests on 28 metals, its plasma frequencies missed the measured ones by 13% in the median and were mostly too high, most of all in the magnets Fe and FeSn, at 1.7 and 2.6 times the measured."}, "notes": ["BoltzTraP2 interpolated the bands from 417 irreducible k-points. The sums over the Fermi surface are at 300 K, without spin–orbit coupling. The plasma frequency is Drude's, unscreened. All electrons are taken to have one mean free path λ, which isn't calculated. Correlations that make electrons heavier are left out.", "These are the figures of the magnetic order that is given, and can change much with that order."], "caution": "The crystal's structure or ground state is in some doubt; see the notes after the results.", "values": {"plasma_frequency_eV": 2.29, "rms_fermi_velocity_1e5_m_per_s": 2.84, "resistivity_times_mean_free_path_1e-16_ohm_m2": 32.6, "lowest_plasma_frequency_eV": 2.06, "highest_plasma_frequency_eV": 2.4, "resistivity_times_mean_free_path_along_best_axis_1e-16_ohm_m2": 30.3, "resistivity_times_mean_free_path_along_worst_axis_1e-16_ohm_m2": 38.4, "spin_polarisation_of_current_percent": 25}, "structure": {"cell": {"a": 5.657, "c": 14.326}, "sites": [["Ni", "9d", 0.5, 0, 0.5], ["Pb", "3a", 0, 0, 0], ["Pb", "3b", 0, 0, 0.5], ["Se", "6c", 0, 0, 0.2782]], "relaxed_in": "r²SCAN", "starting_structure": "a measured one from the Crystallography Open Database"}, "ground_state": {"method": "r²SCAN", "program": "dft", "energy_above_hull_meV_per_atom": 115, "magnetic_order": "ferromagnetic", "kind_of_order_is_decided_in_this_method": false}, "notes_on_the_results": {"notes": ["The plasma frequency is 2.40 eV in the ab plane and 2.06 along c, with a root mean square of 2.29.", "The resistivity times λ is 30.3 × 10⁻¹⁶ Ω m² in the ab plane and 38.4 along c, with a harmonic mean of 32.6.", "The mean plasma frequency is 1.81 eV for the majority spin and 1.40 eV for the minority spin, which add in squares. In these sums the two spins have 0.12 and 0.35 states per eV and atom, with root-mean-square velocities of 4.37 and 2.03 × 10⁵ m/s. With one relaxation time, the current's spin polarisation is 25%, in favour of the majority spin.", "The remaining notes are on the crystal's structure and ground state.", "The magnetic order is undecided, since the lowest states are too close to rank with confidence. DFT often gives a metal weak moments that the real one lacks, so this one's may not be real.", "The moments vanish in a run with spin–orbit coupling, so the magnetic order that is given may exist only without it."]}, "run_times": {"this_property": ["r²SCAN single point with band energies, 5 runs (7 atoms, 9×9×9 k-mesh, spin-polarised): from 10 s (bands at 65 k-points) to 25 s (bands at 417 k-points) on 16 vCPUs (AMD EPYC), summing to 99 s.", "BoltzTraP2, band interpolation and Boltzmann transport, 3 runs (7 atoms, 13 bands): from 18 s (65 irreducible k-points) to 22 s (417 irreducible k-points) on 4 vCPUs (AMD EPYC), summing to 59 s.", "Together these used 30 vCPU-minutes."]}}